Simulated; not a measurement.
{"subject": "A step of wet etching: the Si–H bond of Si–H at a corner of a ten-atom cage cut from silicon and capped with H, as on a (111) face, attacked in water by H₂SO₅, as an oxidant, with 3 further water molecules", "context": "The cluster is a free molecule that stands for one site of silicon, with no lattice to hold it. The etchant is met in sulfuric acid with H₂O₂. Clusters and etchants are crossed systematically, so this needn't be a workable etch, and one step's rate isn't a film's etch rate.", "cluster_smiles": "[SiH2]1[SiH]2[SiH2][SiH]3[SiH2][SiH]1[SiH2][Si:1]([H:2])([SiH2]2)[SiH2]3", "etchant_smiles": "[OH:3][O:4]S(O)(=O)=O", "numbered_atoms": "1 is the centre, 2 leaves it, and 3 or an atom like it attacks, and parts from 4. Protons on N, O, S and halogens are free to move, so the names are of the starting forms.", "total_charge": 0, "method": {"search": "A learned potential (OrbMol-v2), with a correction for the solvent that we fitted to DFT, searched at random for the complexes, intermediates and saddles, with protons passing directly or by way of the other molecules. It kept only paths on which the named etchant breaks the named bond, though a water may bind the centre too, and which leave the cluster's other bonds whole. So an attack by another of the molecules, on another bond or on a capping group may be faster. Most of that search ran on a quicker network that we taught to copy the potential, which then refined the lowest. A further search sought only a 1,2-shift, in which the oxidant's O binds one end of the bond, and the other end moves on to it as the oxidant splits. All structures are closed shells, so no path by way of radicals, or of the solid's own electrons and holes, was searched.", "structures_and_vibrations": "B3LYP-D4 in PySCF, in a C-PCM continuum of water with SMD's radii (but at least 2 Å for metals), then converged the lowest candidates, followed each saddle downhill to both its ends by relaxations in short steps, and gave the vibrations, by differences of its forces. Its basis is def2-SVP on H to F, and def2-TZVP on heavier atoms without the main groups' f functions, with diffuse functions on N, chalcogens and halogens. Every structure, vibration and energy here is from DFT or beyond. ", "energies": "Final energies are single points by PySCF, in the def2-TZVPD basis with density fitting, in SMD's continuum of water at 25 °C, with SMD18's radii for Br and I and at least 2 Å for each metal. Elements past Kr have def2's scalar-relativistic core potentials, and there is no other relativity, no spin–orbit coupling and no counterpoise correction. The second continuum is C-PCM, with 1.2 times the van der Waals radii (1.32 Å for H, and at least 2.4 Å for metals) and no surface tensions. The values in a vacuum are on the same structures. There most ions with two or more negative charges don't bind their last electrons, which only the basis holds in. CCSD(T) is a composite estimate of its basis limit in a vacuum, with ωB97M-V's solvation energy added: Hartree–Fock in quadruple zeta, MP2's correlation extrapolated from triple and quadruple zeta (both by PySCF), and Psi4's DLPNO-CCSD(T) less its local MP2 in triple zeta, with its normal cut-offs, but for a tight one on pairs and looser ones on triples. The bases are jun-cc-pV(n+d)Z for H, B to F and Al to Cl, cc-pwCVnZ for the d block, and aug-cc-pwCVnZ less its highest diffuse shell for the heavier p block, with core potentials from Cu on. The d block's outer cores and the heavier p block's d shells are correlated, and other cores are frozen. On 14 small reactions of ours, the local approximation was 0.014 eV (0.6% of their mean size) from canonical CCSD(T) on average, and at most 0.04 eV (3%), and bound every complex a little too weakly.", "charges_and_bond_orders": "Charges, Wiberg's bond orders (both in intrinsic atomic orbitals) and frontier levels are ωB97M-V's in SMD. Atoms are numbered by their lines in that point's own structure, and angles are in degrees.", "free_energies": "A free energy adds to each method's energy the zero-point and thermal terms of a rigid rotor and harmonic oscillator, with Grimme's free-rotor entropy for soft modes, at 1 mol/L. Each state is the lowest arrangement that was found for it, with no symmetry number or entropy of conformers, so values are for one bond. Changes of conformer and of hydrogen bonds, the moves of protons away from an intermediate's centre or within the reactants' and products' complexes, and a metal's uptake of water are all taken to be fast.", "barriers_and_rates": "The barrier is the largest rise in free energy along the path, from the separate reactants, their complex, or any intermediate that is reached before that rise's top. B3LYP-D4, with estimated thermal terms, judges which minima off the path are so reached. But where such a minimum seemed deep enough to raise the barrier, and its way in lay within about 30 kJ/mol of that top, ωB97M-V at 25 °C settles it for all methods. Every method's barrier is along the path that is lowest by ωB97M-V, which needn't be its own lowest. Rates are Eyring's, with no tunnelling or recrossing. The continuum is that of pure water at 25 °C at every temperature, which is a rough stand-in for a hot or concentrated bath, and its own entropy is counted in the energy. Bringing molecules together costs a gas's entropy here, so a barrier from the separate reactants probably grows too fast with temperature, by roughly 15 kJ/mol in 100 K, and these rates give no reliable activation energy."}, "known_errors": "These calculations missed their check against measurements, in every method. On 31 measured rates of molecules in water, ωB97M-V's barriers are 13 kJ/mol (17%) off on average, which is over a hundredfold in rate. It orders 49 of 53 clearly different pairs of molecules' rates rightly, but its differences are about as far off as the measured ones are large. Against 19 etch rates of Si, Ge and their compounds, each taken as one site's barrier, it's 27 kJ/mol (30%) off, and orders only 16 of 21 clear pairs rightly, so it doesn't predict selectivities. Its 22 activation energies are 30 kJ/mol (51%) too low on average. No molecule tested an oxidation, fluoride's attack on Si, or any bond of Si or Ge but Si–O, and nothing tested HfO₂, ZrO₂, a low-k film or any III–V compound but AlN. For Si–Si and Si–H bonds, ωB97M-V's barriers are 4 kJ/mol (5%) off on average against five etch rates of silicon, in baths with no oxidant. In our oxidations by peroxides, ωB97M-V is on average 14 kJ/mol (about 12% of the barrier) above CCSD(T) at 100 highest saddles whose O–O is over 1.7 Å, by up to 49, but on average level with it at 292 shorter ones. So a barrier with a long O–O is probably too high, and its choice between two mechanisms with unlike O–O lengths is unreliable. The products' complex is the lowest oxidised form that was found, which may lie further steps beyond the last saddle. In our own tests, three new searches in place of the one, with an earlier and less thorough way of following them up, moved 102 barriers by 4 kJ/mol (6%) on average, 13 of them by over 10, and by at most 26. Converging and vibrating the structures again in a triple-zeta basis on every atom moved 21 smaller cases' barriers by 1.2 kJ/mol (1.4%) on average, and by at most 4. The forces leave out the grid's response. Adding it, on a finer grid, moved 34 structures' free energies by 0.3 kJ/mol on average (0.4% of a typical barrier), and by at most 3.", "separate_reactants": {"about": "The zero of every level is the cluster alone at 1 mol/L, and the etchant together with its waters at 1 mol/L, each in the continuum. That leaves out the coming together of HSO₅⁻ and H₃O⁺ from a dilute bath, whose free energy is +20 kJ/mol by ωB97M-V at 1 mol/L, from three waters round each.", "cluster": {"centre": "Si8", "centre's_charge": 0.03, "centre's_neighbours": [{"atoms": "Si8–H22", "group": "H, which leaves", "length_ang": 1.492, "bond_order": 0.96, "charge": -0.08}, {"atoms": "Si8–Si7", "group": "SiH₂(Si)", "length_ang": 2.347, "bond_order": 0.99, "charge": 0.24, "angle_from_the_leaving_atom": 110}, {"atoms": "Si8–Si9", "group": "SiH₂(Si)", "length_ang": 2.347, "bond_order": 0.99, "charge": 0.24, "angle_from_the_leaving_atom": 110}, {"atoms": "Si8–Si10", "group": "SiH₂(Si)", "length_ang": 2.347, "bond_order": 0.99, "charge": 0.24, "angle_from_the_leaving_atom": 110}], "highest_filled_eV": -9.508, "lowest_empty_eV": 0.382}, "etchant_with_its_waters": {"molecules": "HSO₅⁻ + H₃O⁺ + 2 H₂O", "highest_filled_eV": -10.793}}, "mechanism": "oxidation in one step", "lowest_path_found": [{"point": "the reactants' complex", "molecules": "Si₁₀H₁₆ + HSO₅⁻ + H₃O⁺ + 2 H₂O", "free_energy_at_25_C_kJ_per_mol": {"ωB97M-V": 25.9, "PBE0-D3(BJ)": 25.4, "r²SCAN-D4": 28.6, "LC-ωPBE-D3(BJ)": 24.4, "ωB97M-V in C-PCM": 32.4}, "energy_without_thermal_terms_by_ωB97M-V_kJ_per_mol": -24.0, "centre": "Si8", "centre's_charge": 0.04, "centre's_neighbours": [{"atoms": "Si8–H9", "group": "H, which leaves", "length_ang": 1.492, "bond_order": 0.96, "charge": -0.08}, {"atoms": "Si8–Si7", "group": "SiH₂(Si)", "length_ang": 2.352, "bond_order": 0.99, "charge": 0.24, "angle_from_the_leaving_atom": 109}, {"atoms": "Si8–Si10", "group": "SiH₂(Si)", "length_ang": 2.347, "bond_order": 0.99, "charge": 0.24, "angle_from_the_leaving_atom": 110}, {"atoms": "Si8–Si11", "group": "SiH₂(Si)", "length_ang": 2.348, "bond_order": 0.99, "charge": 0.24, "angle_from_the_leaving_atom": 110}]}, {"point": "saddle 1", "what": "Between the two ends of its descents, Si8–O12 forms, H9–O12 forms, Si8–H9 breaks, O12–O13 breaks and H36 moves from O12 to O13.", "unstable_mode_per_cm": "804i", "that_mode_mostly_changes": ["H9–O12", "Si8–H9"], "free_energy_at_25_C_kJ_per_mol": {"ωB97M-V": 136.8, "PBE0-D3(BJ)": 100.8, "r²SCAN-D4": 67.7, "LC-ωPBE-D3(BJ)": 150.5, "ωB97M-V in C-PCM": 145.1}, "energy_without_thermal_terms_by_ωB97M-V_kJ_per_mol": 97.2, "centre": "Si8", "centre's_charge": 0.05, "centre's_neighbours": [{"atoms": "Si8–H9", "group": "H, which leaves", "length_ang": 1.589, "bond_order": 0.67, "charge": 0.01}, {"atoms": "Si8–Si7", "group": "SiH₂(Si)", "length_ang": 2.343, "bond_order": 0.99, "charge": 0.25, "angle_from_the_leaving_atom": 109}, {"atoms": "Si8–Si10", "group": "SiH₂(Si)", "length_ang": 2.343, "bond_order": 0.99, "charge": 0.26, "angle_from_the_leaving_atom": 107}, {"atoms": "Si8–Si11", "group": "SiH₂(Si)", "length_ang": 2.343, "bond_order": 0.99, "charge": 0.26, "angle_from_the_leaving_atom": 107}, {"atoms": "Si8–O12", "group": "OH(O)", "length_ang": 2.945, "bond_order": 0.1, "charge": -0.41, "hydrogen_bonds_accepted": 0, "angle_from_the_leaving_atom": 11}], "other_changing_bonds": [{"atoms": "H9–O12", "length_ang": 1.416, "bond_order": 0.25}, {"atoms": "O12–O13", "length_ang": 1.753, "bond_order": 0.64}]}, {"point": "the products' complex", "molecules": "Si₁₀H₁₅SO₄⁻ + H₃O⁺ + 3 H₂O", "free_energy_at_25_C_kJ_per_mol": {"ωB97M-V": -396.0, "PBE0-D3(BJ)": -394.6, "r²SCAN-D4": -385.8, "LC-ωPBE-D3(BJ)": -405.1, "ωB97M-V in C-PCM": -392.0}, "energy_without_thermal_terms_by_ωB97M-V_kJ_per_mol": -459.2, "centre": "Si8", "centre's_charge": 0.45, "centre's_neighbours": [{"atoms": "Si8–H9", "group": "H(O), which leaves", "length_ang": 3.154, "bond_order": 0, "charge": 0.4}, {"atoms": "Si8–Si7", "group": "SiH₂(Si)", "length_ang": 2.346, "bond_order": 0.97, "charge": 0.22}, {"atoms": "Si8–Si10", "group": "SiH₂(Si)", "length_ang": 2.345, "bond_order": 0.96, "charge": 0.22}, {"atoms": "Si8–Si11", "group": "SiH₂(Si)", "length_ang": 2.35, "bond_order": 0.97, "charge": 0.22}, {"atoms": "Si8–O13", "group": "O(S)", "length_ang": 1.726, "bond_order": 0.65, "charge": -0.91, "hydrogen_bonds_accepted": 0}]}], "barrier": {"at_25_C_kJ_per_mol": {"ωB97M-V": 136.8, "PBE0-D3(BJ)": 100.8, "r²SCAN-D4": 67.7, "LC-ωPBE-D3(BJ)": 150.5, "ωB97M-V in C-PCM": 145.1}, "range_over_the_methods_kJ_per_mol": 82.8, "that_range_as_percent_of_ωB97M-V's_barrier": 61, "by_ωB97M-V_it_runs": "from the separate reactants to saddle 1", "its_parts_by_ωB97M-V_kJ_per_mol": {"energy_in_a_vacuum": 94.1, "the_continuum": 3.1, "zero_point_energy": -10.8, "thermal_enthalpy": 4.6, "minus_T_times_entropy": 45.8}, "the_same_rise_by_the_structures'_B3LYP-D4_kJ_per_mol": 97.3}, "rates": [{"celsius": 25, "barrier_by_ωB97M-V_kJ_per_mol": 136.8, "log10_of_the_rate_per_second_with_1_mol_per_L_of_etchant_with_its_parts_together": {"ωB97M-V": -11.2, "PBE0-D3(BJ)": -4.9, "r²SCAN-D4": 0.9, "LC-ωPBE-D3(BJ)": -13.6, "ωB97M-V in C-PCM": -12.6}}, {"celsius": 80, "barrier_by_ωB97M-V_kJ_per_mol": 146.4, "log10_of_the_rate_per_second_with_1_mol_per_L_of_etchant_with_its_parts_together": {"ωB97M-V": -8.8, "PBE0-D3(BJ)": -3.5, "r²SCAN-D4": 1.4, "LC-ωPBE-D3(BJ)": -10.8, "ωB97M-V in C-PCM": -10.0}}, {"celsius": 130, "barrier_by_ωB97M-V_kJ_per_mol": 155.1, "log10_of_the_rate_per_second_with_1_mol_per_L_of_etchant_with_its_parts_together": {"ωB97M-V": -7.2, "PBE0-D3(BJ)": -2.5, "r²SCAN-D4": 1.8, "LC-ωPBE-D3(BJ)": -8.9, "ωB97M-V in C-PCM": -8.2}}], "net_reaction": {"about": "That bond's reaction with the neutral reagent, between separate molecules in the continuum with no explicit water, each at 1 mol/L but for water, which is pure. The path's own products may differ from these, as by taking up water. Against eight measured equilibria, ωB97M-V's net reactions are 28 kJ/mol (109%) too favourable for the four in which HF replaces a borate's OH, and 6 (47%) off on average for the rest.", "smiles": "O=S(=O)(O)OO + [SiH2]1[SiH]2[SiH2][SiH]3[SiH2][SiH]1[SiH2][SiH]([SiH2]2)[SiH2]3 >> O=S(=O)(O)O + O[Si]12[SiH2][SiH]3[SiH2][SiH]([SiH2][SiH]([SiH2]3)[SiH2]1)[SiH2]2", "free_energy_at_25_C_kJ_per_mol": {"ωB97M-V": -417.1, "PBE0-D3(BJ)": -411.1, "r²SCAN-D4": -406.3, "LC-ωPBE-D3(BJ)": -420.7, "CCSD(T)": -424.2, "ωB97M-V in C-PCM": -413.5}, "energy_without_thermal_terms_by_ωB97M-V_kJ_per_mol": -423.6}, "other_saddles_or_held_points": {"about": "These are the structures' own B3LYP-D4 energies, with no thermal terms, above the reactants' complex. None is on the paths above.", "list": [{"between": ["the reactants' complex", "the products' complex"], "is_a_saddle": true, "energy_kJ_per_mol": 115.2, "changing_bonds_ang": ["Si–H 1.54", "Si–O 1.90", "H–O 1.82", "O–O 1.66", "O–H 1.48", "O–H 1.48", "O–H 1.04", "O–H 1.05"]}, {"between": ["the products' complex", "an adduct"], "is_a_saddle": true, "energy_kJ_per_mol": 125.6, "changing_bonds_ang": ["Si–H 1.56", "H–O 1.81", "O–O 1.65", "O–H 1.47", "O–H 1.04"]}]}, "starts_in_the_search": 11476, "doubts": ["Some of these results are doubtful; see the notes after them."], "series": ["Si–H on cages cut from silicon, in which what changes is the site", "Si–H at a corner of a ten-atom cage cut from silicon and capped with H, as on a (111) face with each etchant"], "structures_ang": {"the separate cluster": ["Si 2.608 -0.470 -0.555", "Si 1.339 -1.629 1.045", "Si -0.480 -2.666 -0.016", "Si -1.821 -1.046 -1.058", "Si -0.543 0.114 -2.649", "Si 1.279 1.159 -1.601", "Si 0.479 2.664 0.014", "Si -0.793 1.516 1.619", "Si 0.545 -0.113 2.651", "Si -2.605 0.468 0.556", "H 3.126 -1.426 -1.574", "H 3.776 0.179 0.103", "H 2.189 -2.660 1.708", "H -1.287 -3.418 0.986", "H 0.016 -3.638 -1.030", "H -2.979 -1.706 -1.727", "H -0.052 -0.833 -3.688", "H -1.392 1.138 -3.322", "H 2.089 1.896 -2.615", "H -0.364 3.701 -0.643", "H 1.624 3.352 0.674", "H -1.299 2.478 2.642", "H -0.253 -0.840 3.678", "H 1.694 0.539 3.339", "H -3.433 -0.253 1.562", "H -3.466 1.494 -0.097"], "the reactants' complex": ["Si -4.428 -1.517 -0.818", "Si -2.440 -1.002 -1.954", "Si -1.949 1.277 -1.681", "Si -1.767 1.792 0.602", "Si -3.757 1.230 1.714", "Si -4.168 -1.068 1.472", "Si -2.361 -2.292 2.345", "Si -0.381 -1.742 1.202", "H 0.751 -2.532 1.769", "Si -0.742 -2.338 -1.039", "Si -0.022 0.550 1.561", "O 3.695 -1.439 0.210", "O 2.676 -0.801 -0.579", "S 3.169 -0.606 -2.150", "O 2.048 0.188 -2.624", "O 4.436 0.128 -2.077", "O 3.304 -1.922 -2.726", "O 4.341 2.246 -0.534", "O 2.018 2.819 -1.403", "O 4.212 0.843 1.652", "H -5.558 -0.707 -1.356", "H -4.760 -2.955 -1.023", "H -2.597 -1.311 -3.405", "H -3.037 2.094 -2.290", "H -0.681 1.618 -2.379", "H -1.492 3.249 0.767", "H -4.898 2.006 1.153", "H -3.633 1.581 3.157", "H -5.419 -1.433 2.200", "H -2.221 -1.991 3.797", "H -2.641 -3.750 2.209", "H -1.202 -3.756 -1.058", "H 0.493 -2.257 -1.855", "H 1.287 1.008 1.030", "H -0.017 0.787 3.033", "H 3.981 -0.680 0.784", "H 4.505 1.480 -1.171", "H 4.286 1.804 0.379", "H 3.393 2.579 -0.792", "H 1.814 1.974 -1.857", "H 1.336 2.917 -0.720", "H 3.440 1.032 2.213", "H 4.983 0.892 2.242"], "saddle 1": ["Si -2.407 -3.870 0.729", "Si -2.133 -2.471 2.594", "Si -3.786 -0.804 2.585", "Si -3.639 0.463 0.613", "Si -3.916 -0.946 -1.245", "Si -2.263 -2.614 -1.249", "Si -0.151 -1.587 -1.391", "Si 0.074 -0.209 0.490", "H 1.499 0.493 0.453", "Si -0.021 -1.449 2.476", "Si -1.531 1.499 0.476", "O 2.840 0.740 0.833", "O 4.492 1.145 1.258", "S 5.059 2.097 0.129", "O 4.201 3.284 0.076", "O 6.402 2.378 0.618", "O 5.049 1.349 -1.133", "O 2.928 0.326 -2.454", "O 1.207 2.133 -2.557", "O 1.553 3.429 -0.448", "H -3.736 -4.538 0.795", "H -1.357 -4.927 0.734", "H -2.226 -3.272 3.849", "H -3.617 0.081 3.770", "H -5.133 -1.434 2.666", "H -4.695 1.517 0.609", "H -5.263 -1.579 -1.192", "H -3.828 -0.148 -2.499", "H -2.449 -3.505 -2.430", "H -0.071 -0.765 -2.628", "H 0.934 -2.603 -1.412", "H 1.058 -2.472 2.471", "H 0.188 -0.540 3.635", "H -1.311 2.416 1.626", "H -1.429 2.273 -0.790", "H 3.069 -0.211 0.810", "H 2.521 3.367 -0.239", "H 3.703 0.695 -1.957", "H 1.917 1.347 -2.536", "H 1.317 2.695 -1.667", "H 0.315 1.743 -2.567", "H 3.264 0.101 -3.336", "H 1.370 4.373 -0.569"], "the products' complex": ["Si 2.527 -2.972 -2.287", "Si 2.400 -0.850 -3.283", "Si 4.024 0.565 -2.349", "Si 3.679 0.752 -0.034", "Si 3.850 -1.375 0.941", "Si 2.211 -2.787 0.031", "Si 0.094 -1.862 0.454", "Si -0.045 0.243 -0.572", "H -3.057 -0.473 0.033", "Si 0.280 0.081 -2.889", "Si 1.554 1.658 0.408", "O -3.740 -1.039 0.446", "O -1.657 0.783 -0.269", "S -2.128 2.324 -0.172", "O -3.582 2.233 -0.205", "O -1.544 2.993 -1.319", "O -1.605 2.796 1.109", "O -5.032 2.134 2.145", "O -1.498 1.005 3.219", "O -3.810 -0.016 2.808", "H 3.860 -3.576 -2.561", "H 1.486 -3.865 -2.868", "H 2.617 -0.970 -4.753", "H 3.943 1.909 -2.985", "H 5.383 0.013 -2.606", "H 4.712 1.655 0.553", "H 5.201 -1.943 0.680", "H 3.666 -1.276 2.416", "H 2.282 -4.135 0.666", "H -0.982 -2.747 -0.072", "H -0.117 -1.687 1.918", "H 0.190 1.425 -3.519", "H -0.786 -0.783 -3.466", "H 1.469 3.031 -0.152", "H 1.343 1.721 1.879", "H -1.448 1.665 2.490", "H -3.417 -1.949 0.352", "H -5.975 2.027 1.946", "H -4.589 2.257 1.273", "H -4.369 0.826 2.614", "H -0.760 0.393 3.067", "H -2.858 0.329 3.001", "H -3.770 -0.511 1.913"]}, "notes_on_the_results": {"doubts": ["The structures' own method gives a barrier 40 kJ/mol lower, so ωB97M-V's own saddle may lie elsewhere."]}, "run_times": ["search by a learned potential (OrbMol-v2) plus a model of solvation, 2 runs (43 atoms): 672 to 1,249 s each on 32 vCPUs (AMD EPYC).", "convergence of saddles, with the descents to their ends, by B3LYP-D4 in C-PCM water, in PySCF, 3 runs (43 atoms): 3,858 to 5,643 s each on 32 vCPUs (AMD EPYC).", "relaxation of the lowest candidates by B3LYP-D4 in C-PCM water, in PySCF, 2 runs (43 atoms): 1,773 to 2,315 s each on 32 vCPUs (AMD EPYC).", "vibrations by B3LYP-D4 in C-PCM water, in PySCF, 11 runs (26 to 43 atoms): 543 to 6,464 s each on 32 vCPUs (AMD EPYC).", "def2-TZVPD single points in PySCF, in four functionals in SMD water, and in ωB97M-V also in C-PCM and a vacuum, 3 runs (43 atoms): 1,985 to 2,549 s each on 16 vCPUs (AMD EPYC, Intel Xeon).", "search by a learned potential (OrbMol-v2) plus a model of solvation, 5 runs (17 to 27 atoms): 37 to 750 s each on 16 vCPUs (AMD EPYC, Intel Xeon).", "relaxation of the lowest candidates by B3LYP-D4 in C-PCM water, in PySCF, 2 runs (26 to 27 atoms): 52 to 78 s each on 16 vCPUs (AMD EPYC).", "relaxation of the lowest candidates by B3LYP-D4 in C-PCM water, in PySCF, 2 runs (17 atoms): 199 to 1,300 s each on 8 vCPUs (AMD EPYC).", "vibrations by B3LYP-D4 in C-PCM water, in PySCF, 2 runs (17 atoms): 233 to 281 s each on 16 vCPUs (AMD EPYC).", "def2-TZVPD single points in PySCF, in four functionals in SMD water, and in ωB97M-V also in C-PCM and a vacuum, 5 runs (7 to 26 atoms): 83 to 874 s each on 4 vCPUs (AMD EPYC).", "search by a learned potential (OrbMol-v2) plus a model of solvation, 2 runs (7 to 8 atoms): 141 to 193 s each on 4 vCPUs (AMD EPYC).", "relaxation of the lowest candidates by B3LYP-D4 in C-PCM water, in PySCF, 2 runs (7 to 8 atoms): 51 to 68 s each on 4 vCPUs (AMD EPYC).", "vibrations by B3LYP-D4 in C-PCM water, in PySCF, 2 runs (7 to 8 atoms): 86 to 151 s each on 4 vCPUs (AMD EPYC).", "def2-TZVPD single points in PySCF, in four functionals in SMD water, and in ωB97M-V also in C-PCM and a vacuum (27 atoms): 598 s on 8 vCPUs (AMD EPYC)."]}